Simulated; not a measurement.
{"formula": "Zr3N4", "space_group": "Fd-3m", "property": "infrared spectrum", "method": {"name": "r²SCAN, from the harmonic vibrations at Γ and the Born charges", "program": "dft", "known_error": "In our tests of r²SCAN on 200 measured infrared and Raman lines of 41 crystals, half of the frequencies were within 1.6% and nine in ten within 7%, soft ones worst, but no intensity was compared with a measurement."}, "notes": ["By symmetry, the optical modes are A1g + Eg + 3T2g, seen in Raman spectra alone; 4T1u, seen in infrared spectra alone; and 2A2u + 2Eu + T1g + 2T2u, seen in neither.", "Only a few kinds of bond are examined in naming a mode's motion, so it may also stretch others.", "The lines are at their harmonic, transverse frequencies. Stability away from Γ wasn't calculated. Intensities are areas, averaged over directions and for a mole of the formula as it's written. A relative one has the largest as 100, and is null where symmetry forbids the line. Only the main shares of the kinetic energy are given."], "caution": "Some of these results are doubtful; see the notes after them.", "values": {"infrared_active_lines": 4, "strongest_line_cm-1": 469, "its_intensity_km_per_mol": 7136, "total_intensity_km_per_mol": 19042, "highest_polar_longitudinal_frequency_cm-1": 710, "lines": [{"frequency_cm-1": 78, "symmetry": "T2u", "relative_intensity": null, "raman_active": false, "kinetic_energy": "Zr 99%"}, {"frequency_cm-1": 141, "symmetry": "T1u", "relative_intensity": 85, "raman_active": false, "kinetic_energy": "Zr 71%, N 29%"}, {"frequency_cm-1": 179, "symmetry": "Eu", "relative_intensity": null, "raman_active": false, "kinetic_energy": "Zr 100%"}, {"frequency_cm-1": 197, "symmetry": "T2g", "relative_intensity": null, "raman_active": true, "kinetic_energy": "Zr 92%"}, {"frequency_cm-1": 220, "symmetry": "T1u", "relative_intensity": 69, "raman_active": false, "kinetic_energy": "N 57%, Zr 43%"}, {"frequency_cm-1": 324, "symmetry": "T1u", "relative_intensity": 13, "raman_active": false, "kinetic_energy": "Zr 94%"}, {"frequency_cm-1": 349, "symmetry": "T2u", "relative_intensity": null, "raman_active": false, "kinetic_energy": "N 99%", "motion": "stretches Zr–N"}, {"frequency_cm-1": 397, "symmetry": "A2u", "relative_intensity": null, "raman_active": false, "kinetic_energy": "Zr 100%"}, {"frequency_cm-1": 411, "symmetry": "T1g", "relative_intensity": null, "raman_active": false, "kinetic_energy": "N 100%"}, {"frequency_cm-1": 429, "symmetry": "Eg", "relative_intensity": null, "raman_active": true, "kinetic_energy": "N 100%"}, {"frequency_cm-1": 469, "symmetry": "T1u", "relative_intensity": 100, "raman_active": false, "kinetic_energy": "N 91%", "motion": "stretches Zr–N"}, {"frequency_cm-1": 510, "symmetry": "Eu", "relative_intensity": null, "raman_active": false, "kinetic_energy": "N 100%"}, {"frequency_cm-1": 520, "symmetry": "T2g", "relative_intensity": null, "raman_active": true, "kinetic_energy": "N 92%", "motion": "stretches Zr–N"}, {"frequency_cm-1": 631, "symmetry": "T2g", "relative_intensity": null, "raman_active": true, "kinetic_energy": "N 99%", "motion": "stretches Zr–N"}, {"frequency_cm-1": 714, "symmetry": "A2u", "relative_intensity": null, "raman_active": false, "kinetic_energy": "N 100%", "motion": "stretches Zr–N"}, {"frequency_cm-1": 785, "symmetry": "A1g", "relative_intensity": null, "raman_active": true, "kinetic_energy": "N 100%", "motion": "stretches Zr–N"}]}, "structure": {"origin_choice": 2, "cell": {"a": 9.138}, "sites": [["Zr", "8a", 0.125, 0.125, 0.125], ["Zr", "16d", 0.5, 0.5, 0.5], ["N", "32e", 0.2579, 0.2579, 0.2579]], "relaxed_in": "r²SCAN", "starting_structure": "a calculated one from the Materials Project"}, "ground_state": {"method": "r²SCAN", "program": "dft", "energy_above_hull_meV_per_atom": 43, "magnetic_order": "none"}, "notes_on_the_results": {"notes": ["The second strongest line, at 141 cm⁻¹, is 85% as strong as the strongest, so a small error could make them change places.", "The Born charges, as means over directions and each element's atoms, are 5.75 for Zr and −4.31 for N. A flat surface's strongest phonon polariton, at which the permittivity is −1, lies at 685 cm⁻¹.", "The remaining notes are on the crystal's structure and ground state.", "The crystal lies 43 meV per atom above another structure of this formula, one from the Materials Project in space group Pnma.", "At its size, the gap in r²SCAN is typically 20 to 40% too narrow, by our tests, and can be under half the real one."]}, "run_times": {"this_property": ["r²SCAN DFPT Γ-point phonons, permittivity and Born charges with their ground state (14 atoms, 5×5×5 k-mesh, further k-points of its own for the field's response): 32 s on 16 vCPUs (AMD EPYC)."]}}